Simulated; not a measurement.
{"formula": "La2Ge2Si", "space_group": "C2/m", "property": "orbital make-up of the electronic states", "method": {"name": "r²SCAN, with Löwdin's projections of the states", "program": "our DFT code", "known_error": "In our tests on 61 crystals, our DFT code and VASP agreed within 0.05 eV on a centre and 1 point on a share nine times in ten, but another choice of orbitals often changes a share by 10 to 60% of itself, and typically moves a centre by 0.1 eV, or by 0.3 for an early metal's d and 0.7 for a metal's p."}, "notes": ["Our DFT code projects the states on free atoms' orbitals, made orthogonal by Löwdin's method, and our own script averages over energy, so counts and shares are approximate.", "A shell's centre is the mean energy of the middle 80% of its filled states, over all its element's atoms, and its marks are the means around their 10% and 90% points. Its count includes its share of the bonds, so a formally empty shell has one too.", "Energies are from the Fermi level, and states are counted down to −12 eV, or −17 for La 5d, Ge 4s, Ge 4p and Si 3p. A shell may have gaps between its marks, so its centre is a mean and needn't be a level. Weight in a distant band can pull a mark far out, and the centre too.", "Densities of states are of both spins, and are converged to about 5%, except beside narrow peaks and in dips. Those at the Fermi level are averaged over about 0.1 eV, so beside a steep edge they take in its tail.", "The rest of the states lies in shells that aren't named, such as most elements' outer s, or in no orbital, as between the atoms. Most metals' empty p shells aren't projected on, so their neighbours' counts and shares take in part of that weight.", "The d shell of La is wide enough to take in part of the neighbours' states, so its weight in the filled states and at the Fermi level can be too high.", "The f shell of La is empty in the free atom, so its count is mixed in from other states, and its weight in the filled states and at the Fermi level depends much on the projection."], "structure": {"cell": {"a": 11.35, "b": 4.325, "c": 10.781, "beta": 110.82}, "sites": [["La", "4i", 0.0889, 0, 0.4016], ["La", "4i", 0.3005, 0, 0.8609], ["Ge", "4i", 0.0511, 0, 0.9147], ["Ge", "4i", 0.3456, 0, 0.3596], ["Si", "4i", 0.4452, 0, 0.1959]], "relaxed_in": "r²SCAN", "starting_structure": "a calculated one from the Alexandria database"}, "values": {"filled_shells": {"La 5d": {"electrons_per_atom": 2.2, "centre_eV": -2.29, "lower_mark_eV": -7.7, "upper_mark_eV": -0.5}, "La 4f": {"electrons_per_atom": 0.2, "centre_eV": -1.52, "lower_mark_eV": -5.3, "upper_mark_eV": -0.2}, "Ge 4s": {"electrons_per_atom": 1.3, "centre_eV": -8.71, "lower_mark_eV": -11.0, "upper_mark_eV": -4.3}, "Ge 4p": {"electrons_per_atom": 2.8, "centre_eV": -2.8, "lower_mark_eV": -6.6, "upper_mark_eV": -0.9}, "Si 3p": {"electrons_per_atom": 2.7, "centre_eV": -3.6, "lower_mark_eV": -8.5, "upper_mark_eV": -1.2}}, "states_at_the_fermi_level_per_eV_per_atom": 0.45, "mean_states_per_eV_per_atom_in_ranges_from_the_fermi_level": {"−1.5 to 0 eV": 0.49, "−0.3 to 0 eV": 0.4, "0 to 0.3 eV": 0.44, "0 to 1.5 eV": 0.67}, "shares_at_the_fermi_level_percent": {"La 5d": 44, "Ge 4p": 22, "Si 3p": 10, "La 4f": 9, "Ge 4s": 5, "the rest": 9}, "states_at_the_fermi_level_per_eV_per_atom_of_its_element": {"La 5d": 0.5, "La 4f": 0.1, "Ge 4s": 0.051, "Ge 4p": 0.25, "Si 3p": 0.23}}, "ground_state": {"method": "r²SCAN", "program": "our DFT code", "energy_above_hull_meV_per_atom": 38, "magnetic_order": "none"}, "notes_on_the_results": {"notes": ["Within 1.5 eV of the Fermi level the density of states, per eV and atom and averaged over about 0.1 eV, is highest (1.05) at the upper end of that range. Within 1.5 eV of the Fermi level it is lowest (0.34) at −0.40 eV."]}, "run_times": {"this_property": ["Our DFT code, r²SCAN single point with density of states (10 atoms, 9×9×9 k-mesh, 17×17×17 k-mesh for the density of states): 91 s on 16 vCPUs (AMD EPYC)."]}}